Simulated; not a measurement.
{"step": "SiBr* → Br* + Si*", "face": "hexagonal MoSi₂(10-11)", "about": "Part of a network of reactions for the thermal atomic layer deposition of MoSi2 on itself. The slab was cut from the crystal at rev-vdW-DF2's lattice (a = 4.612, c = 6.600 Å), and is 6.8 Å thick, with its lowest 45% of atoms held and Si outermost. In rev-vdW-DF2 it had the lowest surface energy, by only 0.7%, of 24 endings of 6 low-index faces that aren't polar, each in its smallest cell, at chemical potentials midway between those of the film's equilibria with its two neighbouring solids. In rev-vdW-DF2's tests of this slab with Cl, CO and an adatom, a finer k-mesh than the energies' moved an energy of adsorption by up to 0.02 eV (1.5%), a wider cell (where the site was the same) by 0.02 eV (1.3%), and more held layers by 0.03 eV (2.0%), where the percentages are of those energies' mean size. The solid MoSi2 of a cycle's reactions is the usual form, against which this one's static energy is +0.028 eV an atom in rev-vdW-DF2. The film is taken to be this form of the crystal, though it may grow in another, or be amorphous.", "method": "Plane-wave PAW DFT in our DFT code. rev-vdW-DF2 made the structures and vibrations, from starts that learned potentials proposed, and r²SCAN+rVV10, optB88-vdW and RPBE are single points on those structures. optB88-vdW is close kin to rev-vdW-DF2, so their agreement shows little, and RPBE has no dispersion, so it binds large fragments too weakly. A star marks what is adsorbed. Each fragment is alone in its cell on a clean face, where a film that grows is crowded and rough. Energies are electronic, with no zero-point energy unless they say so. The slab is Mo18Si42, with its lowest 27 atoms held, in a cell of 1.07 nm² by 22.5 Å, with a dipole correction. Its k-mesh is 2×2 shifted for structures and 3×3 for energies, which are extrapolated from a Gaussian smearing of 0.2 eV. Each energy had a search for lower electronic states. rev-vdW-DF2's also tested for a magnet, and the other methods have spin only where it found one. Wavenumbers are with the slab held still, so by the reduced mass the stretch of a bond to one of its atoms is too low, by up to about half where that atom is much the lighter. Reactants and products are each at their lowest found, and apart, from runs that aren't among those timed here. Atoms count as bonded within 1.22 times the sum of their covalent radii plus 0.1 Å, and hollows of different stacking aren't told apart.", "search": "The learned potential PET-MAD began 18 scans and 40 guesses with the bonds half made, and refined the lowest, which it also tried at 24 other places. Another learned potential climbed from 32 copies of the lowest tops. DFT tried 2 of the lowest paths, and a lower one may exist. Moves between sites and conformers are taken to be faster than the step. One calculator jumped between all these structures, which is the likely cause of any warning on its trajectory's energy.", "known_errors": ["Against 15 barriers of small molecules on Ru, Rh, Ir and NiAl, derived from measurements (three are those of functionals that match molecular beams, one of them RPBE), the mean absolute error was 0.41 eV (46% of the mean size) in rev-vdW-DF2, 0.50 (55%) in r²SCAN+rVV10, 0.35 (39%) in optB88-vdW and 0.16 (18%) in RPBE. On average rev-vdW-DF2 put the 7 from the gas 0.56 eV (77%) too low, the 5 splittings on the surface 0.29 eV (31%) too low and the 3 recombinations 0.28 eV (22%) too high. In rev-vdW-DF2, 29 differences between them of over 0.2 eV (0.87 on average) were 58% off, and 86% had the right sign. So rev-vdW-DF2 missed our pass mark (0.2 eV and 25%, with differences under 50% off and 85% right in sign). RPBE met it. Trends between faces are barely tested. No measured case had a halogen, a precursor or a large ligand, or was on Mo or a silicide.", "A random 162 steps were searched again on PET-MAD alone, about three times as hard and from another seed. In rev-vdW-DF2 its top was over 0.1 eV lower (about 14% of a typical barrier) in 24, and that much higher in 11. Only 10 of the lower ones were converged saddles that lead to the products, and those were at most 0.5 eV lower.", "As a test of the program alone, VASP made r²SCAN+rVV10 single points on the same structures for 1099 steps of smaller fragments without spin. Its barriers differed from our DFT code's by a mean 0.004 eV (0.6% of their mean size), and by at most 0.03."], "outcome": "The top is a saddle that was converged on DFT's forces, with a negative curvature along its mode. DFT relaxations from its two sides gave the structures before and after it. Those could stop at 0.05 eV/Å, so either may be a shelf and no true minimum.", "top_above_the_reactants_eV": {"rev-vdW-DF2": 0.52, "r²SCAN+rVV10": 0.66, "optB88-vdW": 0.54, "RPBE": 0.63, "range": "0.14 eV, 24% of their mean size (0.14 eV without RPBE)"}, "reaction_energy_eV": {"rev-vdW-DF2": -0.26, "r²SCAN+rVV10": -0.39, "optB88-vdW": -0.27, "RPBE": -0.06, "range": "0.33 eV, 135% of their mean size (0.13 eV without RPBE)", "signs": "agree"}, "rates": {"about": "By transition-state theory, at kT/h over the highest in free energy of the top and the two sides, with no tunnelling, diffusion or count of equivalent paths. Where two fragments meet, a constant is per site, and is to be multiplied by both coverages. The adsorbate's atoms vibrate harmonically on a rigid slab, with imaginary modes and those under 50 cm⁻¹ raised to that, which understates the entropy of what is loosely bound.", "°C": [200, 300, 400], "forward": {"rev-vdW-DF2_zero_point_change_to_the_top_eV": -0.02, "rev-vdW-DF2_prefactor_over_the_top_at_300_°C_per_s": "1.8e+12", "log10_rate_constant_per_s": {"rev-vdW-DF2": [6.8, 7.8, 8.5], "r²SCAN+rVV10": [5.4, 6.6, 7.5], "optB88-vdW": [6.6, 7.6, 8.3], "RPBE": [5.7, 6.9, 7.7], "range": [1.4, 1.2, 1.0], "range_without_RPBE": [1.4, 1.2, 1.0]}}, "backward": {"rev-vdW-DF2_zero_point_change_to_the_top_eV": -0.01, "rev-vdW-DF2_prefactor_over_the_top_at_300_°C_per_s": "5.2e+12", "log10_rate_constant_per_s": {"rev-vdW-DF2": [4.5, 5.9, 6.9], "r²SCAN+rVV10": [1.7, 3.6, 5.0], "optB88-vdW": [4.2, 5.7, 6.8], "RPBE": [5.5, 6.8, 7.7], "range": [3.8, 3.2, 2.7], "range_without_RPBE": [2.8, 2.3, 1.9]}}}, "in_rev-vdW-DF2": {"apart": {"SiBr*": "Si to 2 Mo and 3 Si", "Br*": "Br to 1 Mo and 1 Si", "Si*": "Si to 1 Mo and 4 Si"}, "along_the_path": {"before": {"eV_against_the_top_on_the_structures_mesh": -0.53, "parting_Si1–Br2_Å": 2.25, "bonded": "Si to 2 Mo and 2 Si"}, "top": {"eV_against_the_top_on_the_structures_mesh": 0.0, "parting_Si1–Br2_Å": 2.72, "bonded": "Si to 2 Mo and 3 Si; Br to 1 Si"}, "after": {"eV_against_the_top_on_the_structures_mesh": -0.13, "parting_Si1–Br2_Å": 3.48, "bonded": "Si to 2 Mo and 2 Si; Br to 1 Si"}}, "at_the_top": {"bonds_to_the_slab_Å": {"Si1–Si(s)": [2.47, 2.61, 2.85], "Si1–Mo(s)": [2.59, 2.67], "Br2–Si(s)": [2.57]}, "own_bonds_Å": {"Si1–Br2": 2.72}, "bader_charge_e": -0.37, "bader_charges_e": {"Si1": 0.11, "Br2": -0.48}, "work_function_eV": {"clean": 5.07, "with_it": 5.1}, "d_band_centre_of_the_bonded_atoms_when_clean_eV": -0.19, "largest_move_of_a_slab_atom_Å": 0.24, "wavenumbers_cm-1": "50i 60 121 195 206 230", "structure_Å": "Si1 0.00 0.00 0.47; Br2 1.88 1.19 2.03; Mo(s) 1.26 -0.73 -1.67; Mo(s) -0.19 2.06 -1.21; Si(s) -0.92 -2.09 -0.48; Si(s) 2.24 1.47 -0.50; Si(s) -2.47 0.70 0.01"}}, "notes_on_the_results": {"doubts": ["Br* moves an atom of the slab by 0.8 Å, so it doesn't simply lie on the face as that was cut."]}, "run_times": ["a search for a fragment's poses with the learned potential PET-MAD (62 atoms): 148 s on 16 vCPUs (Intel Xeon).", "a search for a step's saddles with the learned potential PET-MAD (62 atoms): 451 s on 16 vCPUs (Intel Xeon).", "rev-vdW-DF2 search for a saddle and its ends in our DFT code, with the learned potential PET-MAD choosing the steps (62 atoms): 694 s on 16 vCPUs (Intel Xeon).", "rev-vdW-DF2 relaxation of a slab in our DFT code (60 atoms): 35 s on 16 vCPUs (Intel Xeon).", "rev-vdW-DF2 single point on a slab in our DFT code, with a search for lower electronic states, 3 runs (60 to 62 atoms): 17 to 202 s each on 16 vCPUs (AMD EPYC).", "r²SCAN+rVV10 single point on a slab in our DFT code, with a search for lower electronic states, 2 runs (60 to 62 atoms): 61 to 152 s each on 16 vCPUs (AMD EPYC, Intel Xeon).", "optB88-vdW single point on a slab in our DFT code, with a search for lower electronic states, 2 runs (60 to 62 atoms): 36 to 101 s each on 16 vCPUs (AMD EPYC, Intel Xeon).", "RPBE single point on a slab in our DFT code, with a search for lower electronic states, 2 runs (60 to 62 atoms): 20 to 34 s each on 16 vCPUs (AMD EPYC, Intel Xeon).", "searches for saddles and their ends with a learned potential, and not DFT (62 atoms): 13 s on one shared H100.", "rev-vdW-DF2 force constants of an adsorbate by finite differences in our DFT code (62 atoms): 74 s on 16 vCPUs (AMD EPYC)."]}